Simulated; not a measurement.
{"material": "Al(001) on Al-ended AlB₂(0001) (aluminium diboride structure)", "family": "metal films on borides", "design": {"metal": "Al(001)", "substrate": "AlB2(0001):Al"}, "interface": "Al(001) on Al-ended AlB₂(0001) (aluminium diboride structure)", "metal_structure": "fcc", "model": "A clean film on a clean face, at 0 K. It is strained to a common cell with at least six of its atoms to a layer, and never to a smaller one or a multiple of that, even where the two lattices match, so it usually meets the face at many different sites. The work of adhesion is the work to part them, or twice the metal's surface energy if that is less. The contact angle follows from it by the Young–Dupré equation.", "method": "r²SCAN+rVV10 with PAW at 450 eV, in the DFT code. The learned potential PET-MAD searched for the face's reconstruction and the film's placing, and DFT relaxed the lowest that it found, with the ceramic's lower half held and the film's outer layers rigid. There is no dipole correction. Each material's crystal and surface energy, and an insulator's band edges, were calculated once beforehand, and aren't among this design's timed runs.", "check_against_measurements": {"summary": "The work of adhesion was compared with published wetting, mostly read at second hand (Samsonov 1973, Passerone 2006 and 2007, and others). Nearly all is of liquid drops, whose works were divided by 0.78, the median ratio of the liquids' measured tensions to the calculated surface energies. On 18 pairs, changes were 1.21 J/m² off, against 1.36 for predicting none. All 18 were calculated to wet fully, though 13 were measured at over 90°, perhaps on oxidised faces. Each value is then twice the metal's surface energy, whatever the substrate. With one disputed pair, Cu on TiB₂, the method is no better than predicting no change. The height is unchecked. Those pairs are all on TiB₂, ZrB₂ and HfB₂, so the other borides are unchecked, as are films of Sb, Bi and compounds.", "properties": {"work of adhesion": {"bar": "missed, with an error in a change of 1.21 J/m² where at most 0.45 was allowed, and 55% of signs right where 80% were needed", "least_change_taken_as_resolved": "1.3 J/m²"}}}, "known_limit": "The work to part is the strained film's, while the metal's surface energy is the unstrained one. The contact angle, the cap on the work of adhesion and any interface energy therefore mix the two, and may be biased where the strain changes the film's area by over 5%, as it does in this cell. The size of that bias wasn't calculated.", "warnings": ["This face's ending names its highest atoms, or an ionic crystal's highest cation, which needn't make up its whole outer plane."], "work_of_adhesion_J_per_m2": 2.04, "work_to_part_J_per_m2": 2.04, "work_to_part_before_sides_relax_J_per_m2": 2.23, "work_to_part_by_PET_MAD_J_per_m2": 2.0, "given_back_as_sides_relax_J_per_m2": {"film": 0.07, "ceramic": 0.12}, "contact_angle_degrees": 45, "metal_surface_energy_J_per_m2": 1.2, "ceramic_surface_energy_mean_of_both_faces_J_per_m2": 1.58, "first_layer_above_highest_ceramic_atom_angstrom": 2.06, "first_layer_to_nearest_ceramic_atom": {"Al–B": {"least_angstrom": 3.83, "mean_angstrom": 3.92, "film_atoms": 11, "film_atoms_near_the_least": 10, "near_means_within_angstrom": 0.35}, "Al–Al": {"least_angstrom": 2.49, "mean_angstrom": 2.59, "film_atoms": 11, "film_atoms_near_the_least": 11, "near_means_within_angstrom": 0.35}}, "in_the_top_angstrom_of_a_cell_of_the_bare_face": "1 Al", "area_angstrom2": 93.1, "film_principal_strains": [0.0612, 0.0026], "angle_as_laid_between_film_shortest_in_plane_bond_and_face_shortest_repeat_degrees": 13.9, "k_mesh": [3, 3, 1], "crystals": ["AlB₂ is indexed in P6/mmm, with a = 2.994 Å, c = 3.259 Å, as DFT relaxed it. It started from the Materials Project's entry mp-944, which PET-MAD relaxed first."], "structure_relaxed_by_PET_MAD": {"cell_angstrom": [[-8.981, 0.0, 0.0], [2.994, -10.37, 0.0], [0.0, 0.0, 27.222]], "elements": ["B", "B", "B", "B", "B", "B", "B", "B", "B", "B", "B", "B", "B", "B", "B", "B", "B", "B", "B", "B", "B", "B", "B", "B", "Al", "Al", "Al", "Al", "Al", "Al", "Al", "Al", "Al", "Al", "Al", "Al", "B", "B", "B", "B", "B", "B", "B", "B", "B", "B", "B", "B", "B", "B", "B", "B", "B", "B", "B", "B", "B", "B", "B", "B", "Al", "Al", "Al", "Al", "Al", "Al", "Al", "Al", "Al", "Al", "Al", "Al", "B", "B", "B", "B", "B", "B", "B", "B", "B", "B", "B", "B", "B", "B", "B", "B", "B", "B", "B", "B", "B", "B", "B", "B", "Al", "Al", "Al", "Al", "Al", "Al", "Al", "Al", "Al", "Al", "Al", "Al", "Al", "Al", "Al", "Al", "Al", "Al", "Al", "Al", "Al", "Al", "Al", "Al", "Al", "Al", "Al", "Al", "Al", "Al", "Al", "Al", "Al", "Al", "Al", "Al", "Al", "Al", "Al", "Al", "Al", "Al", "Al", "Al", "Al", "Al", "Al", "Al", "Al", "Al", "Al", "Al", "Al", "Al", "Al", "Al"], "positions_angstrom": [[-2.985, -6.916, 5.5], [-4.482, -4.324, 5.5], [-5.979, -1.732, 5.5], [0.008, -6.916, 5.5], [-1.488, -4.324, 5.5], [-2.985, -1.732, 5.5], [-1.488, -9.509, 5.5], [-5.979, -6.916, 5.5], [-7.476, -4.324, 5.5], [0.008, -1.732, 5.5], [1.505, -9.509, 5.5], [-4.482, -9.509, 5.5], [-4.482, -6.052, 5.5], [-5.979, -3.46, 5.5], [-7.476, -0.868, 5.5], [-1.489, -6.052, 5.5], [-2.985, -3.46, 5.5], [-4.482, -0.868, 5.5], [-2.985, -8.645, 5.5], [1.505, -6.052, 5.5], [0.008, -3.46, 5.5], [-1.489, -0.868, 5.5], [0.008, -8.645, 5.5], [-5.979, -8.645, 5.5], [-4.482, -7.78, 6.964], [-5.978, -5.187, 6.964], [-7.475, -2.595, 6.964], [-1.488, -7.78, 6.964], [-2.985, -5.187, 6.964], [-4.482, -2.595, 6.964], [-5.978, -0.002, 6.964], [1.506, -7.78, 6.964], [0.009, -5.187, 6.964], [-1.488, -2.595, 6.964], [-2.985, -0.002, 6.964], [-8.972, -0.002, 6.964], [-2.994, -6.913, 8.723], [-4.49, -4.321, 8.723], [-5.987, -1.728, 8.723], [0.0, -6.913, 8.723], [-1.497, -4.321, 8.723], [-2.994, -1.728, 8.723], [-1.497, -9.506, 8.723], [-5.987, -6.913, 8.723], [-7.484, -4.321, 8.723], [0.0, -1.728, 8.723], [1.497, -9.506, 8.723], [-4.49, -9.506, 8.723], [-4.49, -6.049, 8.723], [-5.987, -3.457, 8.723], [-7.484, -0.864, 8.723], [-1.497, -6.049, 8.723], [-2.994, -3.457, 8.723], [-4.49, -0.864, 8.723], [-2.994, -8.642, 8.723], [1.497, -6.049, 8.723], [-0.0, -3.457, 8.723], [-1.497, -0.864, 8.723], [0.0, -8.642, 8.723], [-5.987, -8.642, 8.723], [-4.493, -7.772, 10.319], [-6.0, -5.189, 10.341], [-7.492, -2.597, 10.329], [-1.493, -7.77, 10.331], [-3.002, -5.186, 10.328], [-4.51, -2.601, 10.33], [-5.989, 0.001, 10.316], [1.49, -7.774, 10.33], [-0.004, -5.183, 10.34], [-1.51, -2.599, 10.318], [-3.006, -0.001, 10.317], [-0.008, -0.0, 10.316], [-2.974, -6.913, 11.974], [-4.518, -4.332, 11.963], [-6.0, -1.742, 11.958], [0.016, -6.91, 11.981], [-1.507, -4.324, 11.972], [-3.022, -1.742, 11.908], [-1.486, -9.504, 11.967], [-5.987, -6.919, 11.966], [-7.496, -4.328, 11.986], [-0.014, -1.737, 11.945], [1.492, -9.512, 11.944], [-4.477, -9.506, 11.955], [-4.492, -6.058, 11.974], [-6.013, -3.469, 11.98], [-7.487, -0.869, 11.941], [-1.481, -6.049, 11.964], [-3.026, -3.47, 11.971], [-4.507, -0.874, 11.964], [-2.974, -8.638, 11.908], [1.499, -6.052, 11.986], [-0.012, -3.462, 11.963], [-1.519, -0.876, 11.954], [0.006, -8.637, 11.957], [-5.982, -8.644, 11.948], [-4.353, -7.81, 13.543], [-6.044, -5.312, 13.729], [-7.589, -2.495, 13.65], [-1.287, -7.679, 13.7], [-3.011, -5.19, 13.557], [-4.711, -2.692, 13.696], [-2.947, -10.285, 13.55], [1.588, -7.878, 13.663], [0.028, -5.058, 13.714], [-1.664, -2.576, 13.54], [-0.045, -10.454, 13.554], [-5.993, -10.38, 13.498], [-6.657, -13.207, 15.856], [-10.649, -5.667, 15.804], [-7.969, -6.495, 15.845], [-8.732, -9.257, 15.822], [-9.386, -12.157, 15.77], [-10.33, -15.009, 15.806], [-11.613, -8.525, 15.772], [-12.282, -11.423, 15.827], [-4.032, -14.193, 15.85], [-14.322, -7.456, 15.857], [-6.017, -10.324, 16.015], [-5.019, -12.25, 17.809], [-5.874, -15.062, 17.782], [-6.135, -5.608, 17.787], [-7.0, -8.41, 17.806], [-7.791, -11.276, 17.79], [-8.56, -14.099, 17.722], [-9.737, -7.509, 17.745], [-10.501, -10.337, 17.698], [-11.255, -13.159, 17.746], [-12.426, -6.567, 17.724], [-13.211, -9.385, 17.791], [-6.823, -13.157, 19.727], [-10.633, -5.616, 19.727], [-7.911, -6.558, 19.727], [-8.728, -9.386, 19.727], [-9.544, -12.215, 19.727], [-10.36, -15.043, 19.727], [-11.449, -8.444, 19.727], [-12.266, -11.272, 19.727], [-4.101, -14.1, 19.727], [-14.17, -7.501, 19.727], [-6.006, -10.329, 19.727], [-5.054, -12.215, 21.722], [-5.87, -15.043, 21.722], [-6.142, -5.616, 21.722], [-6.959, -8.444, 21.722], [-7.775, -11.272, 21.722], [-8.592, -14.1, 21.722], [-9.68, -7.501, 21.722], [-10.496, -10.329, 21.722], [-11.313, -13.157, 21.722], [-12.402, -6.558, 21.722], [-13.218, -9.386, 21.722]]}, "structure_relaxed_by_DFT": {"cell_angstrom": [[-8.981, 0.0, 0.0], [2.994, -10.37, 0.0], [0.0, 0.0, 27.222]], "elements": ["B", "B", "B", "B", "B", "B", "B", "B", "B", "B", "B", "B", "B", "B", "B", "B", "B", "B", "B", "B", "B", "B", "B", "B", "Al", "Al", "Al", "Al", "Al", "Al", "Al", "Al", "Al", "Al", "Al", "Al", "B", "B", "B", "B", "B", "B", "B", "B", "B", "B", "B", "B", "B", "B", "B", "B", "B", "B", "B", "B", "B", "B", "B", "B", "Al", "Al", "Al", "Al", "Al", "Al", "Al", "Al", "Al", "Al", "Al", "Al", "B", "B", "B", "B", "B", "B", "B", "B", "B", "B", "B", "B", "B", "B", "B", "B", "B", "B", "B", "B", "B", "B", "B", "B", "Al", "Al", "Al", "Al", "Al", "Al", "Al", "Al", "Al", "Al", "Al", "Al", "Al", "Al", "Al", "Al", "Al", "Al", "Al", "Al", "Al", "Al", "Al", "Al", "Al", "Al", "Al", "Al", "Al", "Al", "Al", "Al", "Al", "Al", "Al", "Al", "Al", "Al", "Al", "Al", "Al", "Al", "Al", "Al", "Al", "Al", "Al", "Al", "Al", "Al", "Al", "Al", "Al", "Al", "Al", "Al"], "positions_angstrom": [[-2.985, -6.916, 5.5], [-4.482, -4.324, 5.5], [-5.979, -1.732, 5.5], [0.008, -6.916, 5.5], [-1.488, -4.324, 5.5], [-2.985, -1.732, 5.5], [-1.488, -9.509, 5.5], [-5.979, -6.916, 5.5], [-7.476, -4.324, 5.5], [0.008, -1.732, 5.5], [1.505, -9.509, 5.5], [-4.482, -9.509, 5.5], [-4.482, -6.052, 5.5], [-5.979, -3.46, 5.5], [-7.476, -0.868, 5.5], [-1.489, -6.052, 5.5], [-2.985, -3.46, 5.5], [-4.482, -0.868, 5.5], [-2.985, -8.645, 5.5], [1.505, -6.052, 5.5], [0.008, -3.46, 5.5], [-1.489, -0.868, 5.5], [0.008, -8.645, 5.5], [-5.979, -8.645, 5.5], [-4.482, -7.78, 6.964], [-5.978, -5.187, 6.964], [-7.475, -2.595, 6.964], [-1.488, -7.78, 6.964], [-2.985, -5.187, 6.964], [-4.482, -2.595, 6.964], [-5.978, -0.002, 6.964], [1.506, -7.78, 6.964], [0.009, -5.187, 6.964], [-1.488, -2.595, 6.964], [-2.985, -0.002, 6.964], [-8.972, -0.002, 6.964], [-2.994, -6.913, 8.723], [-4.49, -4.321, 8.723], [-5.987, -1.728, 8.723], [0.0, -6.913, 8.723], [-1.497, -4.321, 8.723], [-2.994, -1.728, 8.723], [-1.497, -9.506, 8.723], [-5.987, -6.913, 8.723], [-7.484, -4.321, 8.723], [0.0, -1.728, 8.723], [1.497, -9.506, 8.723], [-4.49, -9.506, 8.723], [-4.49, -6.049, 8.723], [-5.987, -3.457, 8.723], [-7.484, -0.864, 8.723], [-1.497, -6.049, 8.723], [-2.994, -3.457, 8.723], [-4.49, -0.864, 8.723], [-2.994, -8.642, 8.723], [1.497, -6.049, 8.723], [0.0, -3.457, 8.723], [-1.497, -0.864, 8.723], [0.0, -8.642, 8.723], [-5.987, -8.642, 8.723], [-4.489, -7.769, 10.299], [-5.997, -5.186, 10.337], [-7.484, -2.596, 10.32], [-1.486, -7.766, 10.323], [-2.996, -5.184, 10.31], [-4.506, -2.6, 10.321], [-5.984, 0.004, 10.297], [1.492, -7.77, 10.323], [0.005, -5.18, 10.337], [-1.504, -2.597, 10.298], [-3.002, 0.002, 10.298], [-0.002, 0.002, 10.289], [-2.975, -6.908, 11.964], [-4.514, -4.322, 11.982], [-5.999, -1.728, 11.974], [0.015, -6.904, 12.004], [-1.503, -4.315, 11.972], [-3.02, -1.732, 11.923], [-1.489, -9.495, 11.958], [-5.984, -6.914, 11.984], [-7.493, -4.32, 12.009], [-0.013, -1.726, 11.95], [1.492, -9.504, 11.95], [-4.48, -9.5, 11.945], [-4.49, -6.049, 11.971], [-6.007, -3.459, 12.003], [-7.484, -0.859, 11.945], [-1.479, -6.042, 11.985], [-3.018, -3.456, 11.963], [-4.503, -0.867, 11.959], [-2.973, -8.632, 11.922], [1.501, -6.045, 12.012], [-0.008, -3.45, 11.981], [-1.512, -0.864, 11.946], [0.007, -8.634, 11.978], [-5.98, -8.639, 11.953], [-4.333, -7.806, 13.554], [-6.031, -5.346, 13.756], [-7.596, -2.459, 13.672], [-1.232, -7.641, 13.764], [-3.002, -5.183, 13.554], [-4.746, -2.698, 13.749], [-2.942, -10.277, 13.557], [1.617, -7.903, 13.688], [0.031, -4.996, 13.757], [-1.666, -2.557, 13.555], [-0.047, -10.44, 13.557], [-5.985, -10.374, 13.493], [-6.639, -13.238, 15.848], [-10.654, -5.671, 15.794], [-7.974, -6.492, 15.82], [-8.75, -9.235, 15.81], [-9.339, -12.143, 15.747], [-10.324, -15.013, 15.79], [-11.649, -8.544, 15.745], [-12.256, -11.456, 15.808], [-4.028, -14.206, 15.82], [-14.334, -7.429, 15.844], [-6.01, -10.324, 15.985], [-5.021, -12.24, 17.773], [-5.871, -15.066, 17.758], [-6.137, -5.611, 17.76], [-6.991, -8.428, 17.77], [-7.777, -11.277, 17.765], [-8.567, -14.098, 17.71], [-9.732, -7.507, 17.722], [-10.498, -10.34, 17.688], [-11.258, -13.17, 17.719], [-12.42, -6.577, 17.712], [-13.212, -9.397, 17.765], [-6.823, -13.163, 19.674], [-10.633, -5.621, 19.674], [-7.912, -6.564, 19.674], [-8.728, -9.392, 19.674], [-9.544, -12.22, 19.674], [-10.361, -15.049, 19.674], [-11.45, -8.45, 19.674], [-12.266, -11.278, 19.674], [-4.102, -14.106, 19.674], [-14.171, -7.507, 19.674], [-6.007, -10.335, 19.674], [-5.054, -12.22, 21.669], [-5.871, -15.049, 21.669], [-6.143, -5.621, 21.669], [-6.959, -8.45, 21.669], [-7.776, -11.278, 21.669], [-8.592, -14.106, 21.669], [-9.68, -7.507, 21.669], [-10.497, -10.335, 21.669], [-11.313, -13.163, 21.669], [-12.402, -6.564, 21.669], [-13.218, -9.392, 21.669]]}, "run_times": ["search of a film's placings with PET-MAD (152 atoms): 51 s on 16 vCPUs (AMD EPYC).", "r²SCAN+rVV10 relaxation of a slab, 5 runs (44 to 152 atoms): 62 to 290 s each on 16 vCPUs (AMD EPYC, Intel Xeon)."]}